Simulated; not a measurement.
{"formula": "SrTeO4", "space_group": "Pbcn", "property": "point defect", "of": {"defect": "As on Te's site"}, "method": {"name": "r²SCAN supercell at one k-point, searched from several starting structures in PBEsol, corrected for its size, and set against HSE06's band edges", "program": "VASP 6.6.1, with our DFT code for the band edges and the permittivity, and pydefect 0.10.1 for the correction", "known_error": "Twenty-four acceptors' levels were 0.26 eV from measured ones on average, and mostly too deep; formation energies were 0.5 eV off for Schottky and Frenkel pairs, nearly all in halides, and a like calculation of neutral oxygen vacancies was 0.8 eV off."}, "notes": ["Charges from +1 to −1 were calculated, in a supercell of 96 atoms whose images lie 11.2 Å apart. There, at one mean-value k-point, away from Γ, VASP relaxed eleven defect structures with PBEsol, and then, with r²SCAN, the best at each charge that the defect held. A relaxation stops, often at its first step in the second functional, once it is predicted to gain under 4 meV more in the first or 8 meV in the second, and that gain is counted. One that runs out of steps may have up to 50 meV left. The size correction (after Kumagai and Oba) uses a static permittivity of 7.2 to 12.7 by axis.", "This As has no valence electron left to give once the defect's charge is −1, so at +1 the further holes are on the host's atoms. Only the nearest neighbours are listed, so longer bonds may be left out.", "The remaining notes are on the crystal's structure and ground state.", "The gap in r²SCAN is typically 20 to 30% too narrow, by our tests."], "caution": "Some of these results are doubtful; see the notes after them.", "structure": {"cell": {"a": 5.6, "b": 13.15, "c": 5.03}, "sites": [["Sr", "4c", 0, 0.1664, 0.25], ["Te", "4c", 0, 0.4302, 0.25], ["O", "8d", 0.1874, 0.4577, 0.5724], ["O", "8d", 0.2143, 0.3333, 0.1314]], "relaxed_in": "r²SCAN", "starting_structure": "a measured one from the Crystallography Open Database"}, "values": {"stable_charges": null, "transition_levels": null}, "ground_state": {"method": "r²SCAN", "program": "our DFT code", "energy_above_hull_meV_per_atom": 0, "magnetic_order": "none"}, "notes_on_the_results": {"notes": ["The band edges are HSE06's, by our DFT code, 4.3 eV apart. Aligned by the mean electrostatic potential, HSE06's valence-band top lies 0.85 eV below r²SCAN's, and its conduction-band bottom 0.35 eV above r²SCAN's, whose gap is 3.12 eV with the supercell's settings. These values leave out spin–orbit coupling, which hardly changes the ground state's gap. Unless it is said below, a deep level stays put while those edges move, so its depth changes by that edge's shift.", "The defect's levels aren't settled, since at a charge of 0 a run didn't finish or didn't settle.", "The study goes on without counting those runs of the defect, so none of the numbers below is settled. As the Fermi level rises through the gap, the defect's charge goes from +1 to 0, then −1. (+1/0) lies 1.00 eV above the valence-band top and 3.32 eV below the conduction-band bottom. (0/−1) lies 1.82 eV above the valence-band top and 2.50 eV below the conduction-band bottom. A missing state could only deepen the acceptor level.", "At a charge of −1, it has 6 O at 1.74 to 1.99 Å, where Te had 6 O at 1.85 to 2.02 Å. At a charge of 0, with one unpaired electron and 90% of the atoms' spin on two O, it has 6 O at 1.77 to 1.88 Å, where Te had 6 O at 1.85 to 2.02 Å. At a charge of +1, it has 6 O at 1.80 to 1.86 Å, where Te had 6 O at 1.85 to 2.02 Å, and lies 0.4 Å off the site, and two O have formed a bond of 1.56 Å.", "Formation energy, not settled: 1.95 eV with the Fermi level in mid-gap (1.29 eV at the valence-band top and −0.21 eV at the conduction-band bottom), under the conditions of growth that favour the defect most, with chemical potentials, counted from the elements at 0 K, of −2.60 eV for As and −1.12 eV for Te, in equilibrium with O₂ gas at 1000 K and 1 bar, solid Sr₃(AsO₄)₂ from the Materials Project and solid SrTe₃O₈ from the Materials Project. Where the energy is below zero, the defect would form until it had moved the Fermi level.", "At a charge of 0 the defect can capture an electron from the conduction-band bottom, which frees 2.50 eV. Its luminescence isn't settled, since its levels aren't, so these numbers are only for information. The atoms then move, by 2.8 amu^½ Å in mass-weighted distance, and give 1.49 eV to phonons, so the emission peaks at 1.01 eV. Of that relaxation, 0.36 eV is the correction for the cell's size, mostly for the ions' polarisation beyond it. The motion and its forces are only those within the cell. By the forces that set off that motion, the phonons' mean energy is 57 meV, and so the Huang–Rhys factor is 26. That makes the band 0.69 eV wide at half its height in the cold, and 0.77 eV at 300 K. The two states' parabolas cross 0.17 eV up, which is the classical barrier to capture without light. Any error in HSE06's gap passes into these energies.", "At a charge of 0 at least one starting structure didn't settle, or rearranged the whole cell, and is left out."]}, "run_times": {"this_property": ["Our DFT code, r²SCAN single point (24 atoms, 24 k-points): 13 s on 4 vCPUs (Intel Xeon 6975P-C).", "Our DFT code, HSE06 single point with band energies (24 atoms, 18 k-points, bands at 1 k-point): 83 s on 16 vCPUs (AMD EPYC).", "Our DFT code, r²SCAN single point with band energies (24 atoms, 64 k-points, bands at 4 k-points): 21 s on 4 vCPUs (AMD EPYC).", "Our DFT code, r²SCAN DFPT Γ-point phonons, permittivity and Born charges with their ground state (24 atoms, 24 k-points, further k-points of its own for the field's response): 5.6 min on 4 vCPUs (Intel Xeon Platinum 8259CL).", "pydefect, finite-size charge corrections, 12 runs: 2 to 3 s each on 4 vCPUs (AMD EPYC), summing to 32 s.", "Its runs, timed or not, include those on the perfect crystal, and any on an element, but not those behind its hull of competing phases."]}}